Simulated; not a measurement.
{"material": "amorphous Ge₁₉Te₄₇S₃₄", "nominal_atomic_percent": {"Ge": 19.0, "S": 34.0, "Te": 47.0}, "how_its_cells_were_made": "A learned potential (a NEP) cooled 6 melts of about 100 atoms (starting temperature 1200 K) at 0.7 K/ps, under 0.3 GPa, and another, PET-MAD, annealed them. VASP, in r²SCAN+rVV10 without spin, then relaxed each glass's atoms and volume at 0 K. The melts were cooled under a load, which was chosen to bring six trial glasses near their measured densities. So fast a quench leaves more disorder than a real glass has, and the composition may really crystallise or unmix.", "cell": "Number 2 of 6. One cell's values scatter about the glass's.", "atoms_in_the_cell": {"Ge": 19, "S": 34, "Te": 47}, "structure": {"method": "A learned potential's quench, last relaxed in r²SCAN+rVV10 by our DFT code.", "cubic_cell_side_angstrom": 14.705, "positions_angstrom": {"Ge": [[8.9, 10.33, 8.31], [11.56, 8.17, 7.35], [2.35, 5.73, 1.04], [13.74, 5.58, 1.68], [11.78, 4.78, 6.87], [7.9, 4.19, 12.33], [14.38, 3.23, 8.54], [2.49, 8.46, 13.7], [13.2, 1.51, 11.24], [10.26, 10.44, 5.02], [2.86, 5.99, 4.75], [12.97, 6.18, 9.86], [1.08, 0.21, 9.51], [12.21, 2.49, 1.15], [7.79, 6.93, 14.62], [14.29, 0.67, 2.17], [1.62, 3.27, 3.16], [10.77, 1.94, 12.85], [8.45, 9.53, 2.27]], "S": [[2.97, 3.64, 1.42], [8.56, 11.75, 2.21], [9.87, 8.66, 3.78], [3.71, 6.62, 14.23], [9.6, 8.18, 8.42], [13.38, 8.0, 8.62], [1.17, 8.24, 11.95], [11.63, 6.66, 5.7], [8.41, 10.9, 6.19], [0.64, 1.02, 11.59], [12.42, 1.46, 3.14], [11.64, 0.08, 11.93], [7.49, 5.32, 10.41], [10.34, 1.63, 0.29], [14.44, 4.4, 3.43], [0.4, 5.71, 14.65], [14.17, 1.85, 0.28], [12.52, 3.29, 12.43], [1.52, 2.02, 8.22], [11.19, 5.11, 9.0], [9.3, 8.52, 0.43], [13.28, 7.55, 2.58], [8.95, 2.33, 11.66], [9.2, 5.55, 13.53], [2.65, 3.75, 5.05], [13.87, 4.04, 6.56], [12.73, 1.86, 9.08], [11.8, 4.67, 1.07], [10.36, 3.33, 5.99], [0.08, 4.86, 10.03], [5.99, 3.84, 13.39], [1.43, 1.07, 3.37], [2.34, 7.05, 2.84], [12.0, 10.13, 6.39]], "Te": [[7.1, 14.42, 7.48], [2.76, 12.87, 13.86], [5.4, 5.76, 5.23], [8.02, 4.0, 8.5], [7.11, 13.44, 4.65], [4.2, 0.59, 13.46], [6.71, 14.61, 14.24], [8.5, 11.17, 13.04], [6.58, 10.39, 9.38], [3.63, 5.35, 11.02], [0.65, 9.66, 5.27], [3.14, 8.06, 10.34], [9.08, 0.5, 3.82], [4.61, 9.9, 12.84], [3.93, 5.16, 8.28], [4.9, 1.6, 10.54], [1.64, 7.37, 6.53], [2.32, 11.07, 8.64], [5.51, 2.8, 8.03], [10.22, 12.24, 9.5], [14.33, 12.83, 1.92], [2.87, 10.75, 4.14], [7.86, 13.6, 11.92], [6.8, 3.16, 0.93], [6.02, 8.34, 5.82], [9.11, 4.72, 4.33], [4.57, 11.39, 0.64], [6.59, 5.81, 1.94], [3.41, 13.64, 9.53], [12.66, 11.19, 12.84], [13.39, 9.08, 0.68], [3.83, 14.33, 6.42], [4.86, 0.04, 3.71], [13.65, 12.71, 4.57], [13.8, 13.31, 8.91], [1.33, 9.92, 0.82], [11.11, 9.16, 11.74], [5.98, 9.01, 2.64], [4.52, 11.6, 6.19], [6.59, 7.92, 12.48], [9.84, 14.28, 7.66], [10.59, 11.88, 14.68], [7.25, 2.68, 4.13], [0.16, 11.27, 10.38], [10.95, 12.41, 3.5], [5.78, 7.76, 8.67], [12.41, 6.84, 12.27]]}}, "density": {"method": "The volume that VASP's r²SCAN+rVV10 gave after the learned potential's quench.", "known_error": "It was about 4% under the measured density in 32 chalcogenide glasses and films.", "g_per_cm3": 4.42}, "thermal_conductivity": {"method": "Calculated by the harmonic theory of Allen and Feldman, in r²SCAN+rVV10 without spin, by our plane-wave PAW DFT code. That relaxed the cell's atoms again at its volume, to 0.003 eV/Å, and found its force constants by perturbation theory, at 300 eV and Γ. They were interpolated to 4×4×4 wavevectors, with the long-ranged forces of the Born charges. A mode's diffusivity sums its couplings to the others by the heat flux, and we gave that sum's delta function a Gaussian's standard deviation of 0.41 meV, which is four spacings of the lower half of the modes. The modes have Bose–Einstein statistics, and the structure is frozen at every temperature. Anharmonicity, the long free paths of sound waves, any electrons' heat and a film's interfaces are left out.", "known_error": "It usually reads low, and it failed its check on changes. For about 35 chalcogenide glasses and films at room temperature, it gave a median of about 0.75 of the measured value, and 0.6 to 1.15 for eight in ten. Most bulk selenides read about 0.7, as did Ge₂Sb₂Te₅, the best-measured film, while one laboratory's films and two Te-rich glasses mostly read high. It followed the changes among bulk Ge–Ga–Se glasses, but among like tellurides it did worse than assuming none. Other temperatures are unchecked, and many such glasses soften or crystallise below 600 K.", "at_300_k_w_per_m_k": 0.126, "along_x_y_and_z_at_300_k_w_per_m_k": [0.112, 0.135, 0.13], "by_temperature_w_per_m_k": {"100 K": 0.114, "150 K": 0.12, "200 K": 0.123, "250 K": 0.125, "300 K": 0.126, "400 K": 0.127, "500 K": 0.127, "600 K": 0.128}}, "dielectric_response": {"method": "Perturbation theory in r²SCAN+rVV10 by our DFT code, on one shifted k-point, with the ions' part from the harmonic modes at Γ. One soft mode can dominate that part in a cell.", "known_error": "These weren't checked against measurements, and defect levels in a quenched cell's gap can inflate them. In 99 chalcogenide cells the electronic constant was a median 6% above that of a method in VASP, and the static one 9%. In this cell, the program warned that the k-points may be too few for this response.", "electronic_dielectric_constant": 9.95, "static_dielectric_constant": 17.8, "mean_born_charges_e": {"Ge": 2.73, "S": -1.71, "Te": 0.13}}, "run_times": ["r²SCAN+rVV10 relaxation, perturbation theory with a field and Allen–Feldman sums in our DFT code (100 atoms): 853 s on 16 vCPUs (AMD EPYC)."]}